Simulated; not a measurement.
{"series": "H₂O splitting across the bonds of amorphous CaMgSi₂O₆", "what_changes": "the bond", "about": "These values are gathered from the members' own records, and the series may have further members that aren't given here. A pair of members is compared in the methods that have both. The methods disagree on it if two put it in opposite orders, each by more than any stated margin, and it's otherwise too close to tell if one is within that margin. Signs are counted likewise. A percentage is null where the mean size is within the margin. Agreement between methods doesn't show that they're right.", "quantities": [{"quantity": "the lowest top over the free gas, in eV", "methods_and_checks": ["Plane-wave PAW DFT in VASP 6.6.1, at Γ, in periodic amorphous cells with no surface, which a learned potential quenched or annealed and DFT relaxed. The learned potential PET-MAD searched the bonds, and r²SCAN+rVV10 repeated a few. The other methods are single points at its structures. A molecule H–Y splits across a bond M–X, to give M–Y and X–H. It reacts, with no second one to help it, and energies have no zero-point term. A top is a path's highest saddle, and its barrier counts from the lowest minimum found before it, inside the film. A lowest value is among the few bonds that DFT repeated, and a typical one is a mean over about three near the potential's median. Energies over the free gas include the strain of making room in a cell of fixed volume, which a surface would spare, and which can outweigh the bonds' own energies in a dense film or for a large molecule. At a metal, Y usually ends among several cations, of which M is only one and needn't be the nearest, so a film's different bonds can give much the same products. In a silicate X may have no second Si, so that the reaction there cuts no bridge between two Si. These reactions missed our thin check against measurements: the lowest energies of reaction were about 1.1 eV (530%) too low, the measured ones lay between our lowest and typical ones, and one of three orders was wrong. In small molecules all four functionals put such tops about 0.2 eV (15%) under CCSD(T)'s, so their agreement doesn't bound the error. A typical value is also unsure by about 0.2 eV (11 to 27%), from the choice of bonds. In films with a metal, a harder search moved values by up to 0.4 eV (about half their size), and a large molecule's typical ones by far more."], "members": [{"member": "Ca–O", "note": "Of the 5 bonds studied, the molecule falls apart with no barrier once it's put there at 1. The lowest start with no barrier lies about 0.7 eV over the free gas, in r²SCAN+rVV10.", "r²SCAN+rVV10": -0.56, "r²SCAN": -0.33, "rev-vdW-DF2": -0.25, "PBE0-D3(BJ)": -0.47}, {"member": "Mg–O", "note": "Of the 5 bonds studied, the molecule falls apart from a start with the bond already open at 1. The lowest start from which it falls apart lies about 0.6 eV under the free gas, in r²SCAN+rVV10. M and X stay bonded. With the gas taken from the path's start, the film relaxes to a form 0.53 eV over its first, so energies over the bare film may be too high by as much, and the barrier off by as much.", "r²SCAN+rVV10": -0.96, "r²SCAN": -0.71, "rev-vdW-DF2": -0.9, "PBE0-D3(BJ)": -0.83}, {"member": "Si–O", "r²SCAN+rVV10": -0.28, "r²SCAN": -0.02, "rev-vdW-DF2": -0.12, "PBE0-D3(BJ)": -0.13}], "agreement": {"margin": 0.1, "all methods": {"on_each_member's_sign": {"agree": 2, "disagree": 0, "too_close_to_tell": 1}, "on_each_pair's_order": {"agree": 3, "disagree": 0}}, "r²SCAN against r²SCAN+rVV10": {"on_each_member's_sign": {"agree": 2, "disagree": 0, "too_close_to_tell": 1}, "on_each_pair's_order": {"agree": 3, "disagree": 0}, "mean_difference": 0.247, "mean_absolute_difference_as_percent_of_the_mean_size": 41.1, "mean_absolute_difference_in_changes_between_members_as_percent_of_their_mean_size": 4.4}, "rev-vdW-DF2 against r²SCAN+rVV10": {"on_each_member's_sign": {"agree": 3, "disagree": 0}, "on_each_pair's_order": {"agree": 3, "disagree": 0}, "mean_difference": 0.177, "mean_absolute_difference_as_percent_of_the_mean_size": 29.4, "mean_absolute_difference_in_changes_between_members_as_percent_of_their_mean_size": 36.8}, "PBE0-D3(BJ) against r²SCAN+rVV10": {"on_each_member's_sign": {"agree": 3, "disagree": 0}, "on_each_pair's_order": {"agree": 3, "disagree": 0}, "mean_difference": 0.123, "mean_absolute_difference_as_percent_of_the_mean_size": 20.6, "mean_absolute_difference_in_changes_between_members_as_percent_of_their_mean_size": 8.8}}}, {"quantity": "the barrier at the bond with the lowest top, in eV", "methods_and_checks": ["Plane-wave PAW DFT in VASP 6.6.1, at Γ, in periodic amorphous cells with no surface, which a learned potential quenched or annealed and DFT relaxed. The learned potential PET-MAD searched the bonds, and r²SCAN+rVV10 repeated a few. The other methods are single points at its structures. A molecule H–Y splits across a bond M–X, to give M–Y and X–H. It reacts, with no second one to help it, and energies have no zero-point term. A top is a path's highest saddle, and its barrier counts from the lowest minimum found before it, inside the film. A lowest value is among the few bonds that DFT repeated, and a typical one is a mean over about three near the potential's median. Energies over the free gas include the strain of making room in a cell of fixed volume, which a surface would spare, and which can outweigh the bonds' own energies in a dense film or for a large molecule. At a metal, Y usually ends among several cations, of which M is only one and needn't be the nearest, so a film's different bonds can give much the same products. In a silicate X may have no second Si, so that the reaction there cuts no bridge between two Si. These reactions missed our thin check against measurements: the lowest energies of reaction were about 1.1 eV (530%) too low, the measured ones lay between our lowest and typical ones, and one of three orders was wrong. In small molecules all four functionals put such tops about 0.2 eV (15%) under CCSD(T)'s, so their agreement doesn't bound the error. A typical value is also unsure by about 0.2 eV (11 to 27%), from the choice of bonds. In films with a metal, a harder search moved values by up to 0.4 eV (about half their size), and a large molecule's typical ones by far more."], "members": [{"member": "Ca–O", "note": "Of the 5 bonds studied, the molecule falls apart with no barrier once it's put there at 1.", "r²SCAN+rVV10": 0.26, "r²SCAN": 0.27, "rev-vdW-DF2": 0.23, "PBE0-D3(BJ)": 0.31}, {"member": "Mg–O", "note": "Of the 5 bonds studied, the molecule falls apart from a start with the bond already open at 1. M and X stay bonded. With the gas taken from the path's start, the film relaxes to a form 0.53 eV over its first, so energies over the bare film may be too high by as much, and the barrier off by as much.", "r²SCAN+rVV10": 0.32, "r²SCAN": 0.32, "rev-vdW-DF2": 0.29, "PBE0-D3(BJ)": 0.35}, {"member": "Si–O", "r²SCAN+rVV10": 0.39, "r²SCAN": 0.4, "rev-vdW-DF2": 0.31, "PBE0-D3(BJ)": 0.43}], "agreement": {"margin": 0.1, "all methods": {"on_each_member's_sign": {"agree": 3, "disagree": 0}, "on_each_pair's_order": {"agree": 0, "disagree": 0, "too_close_to_tell": 3}}, "r²SCAN against r²SCAN+rVV10": {"on_each_member's_sign": {"agree": 3, "disagree": 0}, "on_each_pair's_order": {"agree": 1, "disagree": 0, "too_close_to_tell": 2}, "mean_difference": 0.00667, "mean_absolute_difference_as_percent_of_the_mean_size": 2.1, "mean_absolute_difference_in_changes_between_members_as_percent_of_their_mean_size": null}, "rev-vdW-DF2 against r²SCAN+rVV10": {"on_each_member's_sign": {"agree": 3, "disagree": 0}, "on_each_pair's_order": {"agree": 0, "disagree": 0, "too_close_to_tell": 3}, "mean_difference": -0.0467, "mean_absolute_difference_as_percent_of_the_mean_size": 14.4, "mean_absolute_difference_in_changes_between_members_as_percent_of_their_mean_size": null}, "PBE0-D3(BJ) against r²SCAN+rVV10": {"on_each_member's_sign": {"agree": 3, "disagree": 0}, "on_each_pair's_order": {"agree": 1, "disagree": 0, "too_close_to_tell": 2}, "mean_difference": 0.04, "mean_absolute_difference_as_percent_of_the_mean_size": 12.4, "mean_absolute_difference_in_changes_between_members_as_percent_of_their_mean_size": null}}}, {"quantity": "the lowest energy of reaction, in eV", "methods_and_checks": ["Plane-wave PAW DFT in VASP 6.6.1, at Γ, in periodic amorphous cells with no surface, which a learned potential quenched or annealed and DFT relaxed. The learned potential PET-MAD searched the bonds, and r²SCAN+rVV10 repeated a few. The other methods are single points at its structures. A molecule H–Y splits across a bond M–X, to give M–Y and X–H. It reacts, with no second one to help it, and energies have no zero-point term. A top is a path's highest saddle, and its barrier counts from the lowest minimum found before it, inside the film. A lowest value is among the few bonds that DFT repeated, and a typical one is a mean over about three near the potential's median. Energies over the free gas include the strain of making room in a cell of fixed volume, which a surface would spare, and which can outweigh the bonds' own energies in a dense film or for a large molecule. At a metal, Y usually ends among several cations, of which M is only one and needn't be the nearest, so a film's different bonds can give much the same products. In a silicate X may have no second Si, so that the reaction there cuts no bridge between two Si. These reactions missed our thin check against measurements: the lowest energies of reaction were about 1.1 eV (530%) too low, the measured ones lay between our lowest and typical ones, and one of three orders was wrong. In small molecules all four functionals put such tops about 0.2 eV (15%) under CCSD(T)'s, so their agreement doesn't bound the error. A typical value is also unsure by about 0.2 eV (11 to 27%), from the choice of bonds. In films with a metal, a harder search moved values by up to 0.4 eV (about half their size), and a large molecule's typical ones by far more."], "members": [{"member": "Ca–O", "r²SCAN+rVV10": -1.24, "r²SCAN": -0.99, "rev-vdW-DF2": -0.92, "PBE0-D3(BJ)": -1.07}, {"member": "Mg–O", "note": "M and X stay bonded. With the gas taken from the path's start, the film relaxes to a form 0.53 eV over its first, so energies over the bare film may be too high by as much, and the barrier off by as much.", "r²SCAN+rVV10": -1.21, "r²SCAN": -0.96, "rev-vdW-DF2": -1.13, "PBE0-D3(BJ)": -1.12}, {"member": "Si–O", "r²SCAN+rVV10": -1.07, "r²SCAN": -0.84, "rev-vdW-DF2": -0.82, "PBE0-D3(BJ)": -1.01}], "agreement": {"margin": 0.1, "all methods": {"on_each_member's_sign": {"agree": 3, "disagree": 0}, "on_each_pair's_order": {"agree": 1, "disagree": 0, "too_close_to_tell": 2}}, "r²SCAN against r²SCAN+rVV10": {"on_each_member's_sign": {"agree": 3, "disagree": 0}, "on_each_pair's_order": {"agree": 2, "disagree": 0, "too_close_to_tell": 1}, "mean_difference": 0.243, "mean_absolute_difference_as_percent_of_the_mean_size": 20.7, "mean_absolute_difference_in_changes_between_members_as_percent_of_their_mean_size": 11.8}, "rev-vdW-DF2 against r²SCAN+rVV10": {"on_each_member's_sign": {"agree": 3, "disagree": 0}, "on_each_pair's_order": {"agree": 1, "disagree": 0, "too_close_to_tell": 2}, "mean_difference": 0.217, "mean_absolute_difference_as_percent_of_the_mean_size": 18.5, "mean_absolute_difference_in_changes_between_members_as_percent_of_their_mean_size": 141.2}, "PBE0-D3(BJ) against r²SCAN+rVV10": {"on_each_member's_sign": {"agree": 3, "disagree": 0}, "on_each_pair's_order": {"agree": 1, "disagree": 0, "too_close_to_tell": 2}, "mean_difference": 0.107, "mean_absolute_difference_as_percent_of_the_mean_size": 9.1, "mean_absolute_difference_in_changes_between_members_as_percent_of_their_mean_size": 64.7}}}, {"quantity": "a typical top over the free gas, in eV", "methods_and_checks": ["Plane-wave PAW DFT in VASP 6.6.1, at Γ, in periodic amorphous cells with no surface, which a learned potential quenched or annealed and DFT relaxed. The learned potential PET-MAD searched the bonds, and r²SCAN+rVV10 repeated a few. The other methods are single points at its structures. A molecule H–Y splits across a bond M–X, to give M–Y and X–H. It reacts, with no second one to help it, and energies have no zero-point term. A top is a path's highest saddle, and its barrier counts from the lowest minimum found before it, inside the film. A lowest value is among the few bonds that DFT repeated, and a typical one is a mean over about three near the potential's median. Energies over the free gas include the strain of making room in a cell of fixed volume, which a surface would spare, and which can outweigh the bonds' own energies in a dense film or for a large molecule. At a metal, Y usually ends among several cations, of which M is only one and needn't be the nearest, so a film's different bonds can give much the same products. In a silicate X may have no second Si, so that the reaction there cuts no bridge between two Si. These reactions missed our thin check against measurements: the lowest energies of reaction were about 1.1 eV (530%) too low, the measured ones lay between our lowest and typical ones, and one of three orders was wrong. In small molecules all four functionals put such tops about 0.2 eV (15%) under CCSD(T)'s, so their agreement doesn't bound the error. A typical value is also unsure by about 0.2 eV (11 to 27%), from the choice of bonds. In films with a metal, a harder search moved values by up to 0.4 eV (about half their size), and a large molecule's typical ones by far more."], "members": [{"member": "Ca–O", "note": "It's over 2 bonds. The potential found a path of this reaction's own at only 14 of 24 random bonds. Of the 3 typical bonds studied, the molecule falls apart with no barrier once it's put there at 1. M and X stay bonded at 2 of them.", "r²SCAN+rVV10": 1.06, "r²SCAN": 1.29, "rev-vdW-DF2": 1.24, "PBE0-D3(BJ)": 1.16}, {"member": "Mg–O", "note": "It's over 3 bonds. M and X stay bonded at 3 of them.", "r²SCAN+rVV10": 0.78, "r²SCAN": 1.0, "rev-vdW-DF2": 1.05, "PBE0-D3(BJ)": 0.85}, {"member": "Si–O", "note": "It's over 3 bonds. M and X stay bonded at 1 of them. A doubt at one of them: The path's stretches weren't all joined by saddles' own descents, so it may have a further hump. A doubt at one of them: With the gas taken from the path's start, the film relaxes to a form 0.19 eV over its first, so energies over the bare film may be too high by as much, and the barrier off by as much. A doubt at one of them: The path's stretches weren't all joined by saddles' own descents, so it may have a further hump.", "r²SCAN+rVV10": 1.09, "r²SCAN": 1.34, "rev-vdW-DF2": 1.2, "PBE0-D3(BJ)": 1.22}], "agreement": {"margin": 0.1, "all methods": {"on_each_member's_sign": {"agree": 3, "disagree": 0}, "on_each_pair's_order": {"agree": 2, "disagree": 0, "too_close_to_tell": 1}}, "r²SCAN against r²SCAN+rVV10": {"on_each_member's_sign": {"agree": 3, "disagree": 0}, "on_each_pair's_order": {"agree": 2, "disagree": 0, "too_close_to_tell": 1}, "mean_difference": 0.233, "mean_absolute_difference_as_percent_of_the_mean_size": 23.9, "mean_absolute_difference_in_changes_between_members_as_percent_of_their_mean_size": 9.7}, "rev-vdW-DF2 against r²SCAN+rVV10": {"on_each_member's_sign": {"agree": 3, "disagree": 0}, "on_each_pair's_order": {"agree": 2, "disagree": 0, "too_close_to_tell": 1}, "mean_difference": 0.187, "mean_absolute_difference_as_percent_of_the_mean_size": 19.1, "mean_absolute_difference_in_changes_between_members_as_percent_of_their_mean_size": 51.6}, "PBE0-D3(BJ) against r²SCAN+rVV10": {"on_each_member's_sign": {"agree": 3, "disagree": 0}, "on_each_pair's_order": {"agree": 2, "disagree": 0, "too_close_to_tell": 1}, "mean_difference": 0.1, "mean_absolute_difference_as_percent_of_the_mean_size": 10.2, "mean_absolute_difference_in_changes_between_members_as_percent_of_their_mean_size": 19.4}}}, {"quantity": "a typical energy of reaction, in eV", "methods_and_checks": ["Plane-wave PAW DFT in VASP 6.6.1, at Γ, in periodic amorphous cells with no surface, which a learned potential quenched or annealed and DFT relaxed. The learned potential PET-MAD searched the bonds, and r²SCAN+rVV10 repeated a few. The other methods are single points at its structures. A molecule H–Y splits across a bond M–X, to give M–Y and X–H. It reacts, with no second one to help it, and energies have no zero-point term. A top is a path's highest saddle, and its barrier counts from the lowest minimum found before it, inside the film. A lowest value is among the few bonds that DFT repeated, and a typical one is a mean over about three near the potential's median. Energies over the free gas include the strain of making room in a cell of fixed volume, which a surface would spare, and which can outweigh the bonds' own energies in a dense film or for a large molecule. At a metal, Y usually ends among several cations, of which M is only one and needn't be the nearest, so a film's different bonds can give much the same products. In a silicate X may have no second Si, so that the reaction there cuts no bridge between two Si. These reactions missed our thin check against measurements: the lowest energies of reaction were about 1.1 eV (530%) too low, the measured ones lay between our lowest and typical ones, and one of three orders was wrong. In small molecules all four functionals put such tops about 0.2 eV (15%) under CCSD(T)'s, so their agreement doesn't bound the error. A typical value is also unsure by about 0.2 eV (11 to 27%), from the choice of bonds. In films with a metal, a harder search moved values by up to 0.4 eV (about half their size), and a large molecule's typical ones by far more."], "members": [{"member": "Ca–O", "note": "It's over 3 bonds. The potential found a path of this reaction's own at only 14 of 24 random bonds. M and X stay bonded at 2 of them.", "r²SCAN+rVV10": 0.41, "r²SCAN": 0.65, "rev-vdW-DF2": 0.61, "PBE0-D3(BJ)": 0.52}, {"member": "Mg–O", "note": "It's over 3 bonds. M and X stay bonded at 3 of them.", "r²SCAN+rVV10": 0.49, "r²SCAN": 0.72, "rev-vdW-DF2": 0.73, "PBE0-D3(BJ)": 0.58}, {"member": "Si–O", "note": "It's over 3 bonds. M and X stay bonded at 1 of them. A doubt at one of them: With the gas taken from the path's start, the film relaxes to a form 0.19 eV over its first, so energies over the bare film may be too high by as much, and the barrier off by as much.", "r²SCAN+rVV10": 0.15, "r²SCAN": 0.39, "rev-vdW-DF2": 0.42, "PBE0-D3(BJ)": 0.2}], "agreement": {"margin": 0.1, "all methods": {"on_each_member's_sign": {"agree": 3, "disagree": 0}, "on_each_pair's_order": {"agree": 2, "disagree": 0, "too_close_to_tell": 1}}, "r²SCAN against r²SCAN+rVV10": {"on_each_member's_sign": {"agree": 3, "disagree": 0}, "on_each_pair's_order": {"agree": 2, "disagree": 0, "too_close_to_tell": 1}, "mean_difference": 0.237, "mean_absolute_difference_as_percent_of_the_mean_size": 67.6, "mean_absolute_difference_in_changes_between_members_as_percent_of_their_mean_size": 2.9}, "rev-vdW-DF2 against r²SCAN+rVV10": {"on_each_member's_sign": {"agree": 3, "disagree": 0}, "on_each_pair's_order": {"agree": 2, "disagree": 0, "too_close_to_tell": 1}, "mean_difference": 0.237, "mean_absolute_difference_as_percent_of_the_mean_size": 67.6, "mean_absolute_difference_in_changes_between_members_as_percent_of_their_mean_size": 20.6}, "PBE0-D3(BJ) against r²SCAN+rVV10": {"on_each_member's_sign": {"agree": 3, "disagree": 0}, "on_each_pair's_order": {"agree": 2, "disagree": 0, "too_close_to_tell": 1}, "mean_difference": 0.0833, "mean_absolute_difference_as_percent_of_the_mean_size": 23.8, "mean_absolute_difference_in_changes_between_members_as_percent_of_their_mean_size": 17.6}}}]}